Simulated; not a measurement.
{"formula": "ErCu4Al8", "space_group": "I4/mmm", "property": "surface energy and work function", "of": {"face": "(1 0 0)", "terminations": ["half a plane of Al, with Al at 0.58 Å and 4 Cu at 0.85 Å beneath it as cut", "half a plane of Al, with ErAl4 at 1.33 Å beneath it as cut"]}, "method": {"name": "r²SCAN on a slab", "program": "our DFT code", "known_error": "In our r²SCAN tests, work functions were 0.2 eV too low on average and up to 0.7 (37 faces of 16 crystals), and five elements' mean surface energies within 21% of measurement; compounds' are untested."}, "notes": ["The surface stress is rough: in our test on one face of a metal, it went from 0.8 to 1.9 N/m with the mesh and the thickness.", "The cut leaves half of one plane on each side, and a face that ends in a whole plane can have very different values.", "The cut breaks 22.6 Cu–Al (2.54 to 2.66 Å), 19.2 Al–Al (2.65 to 3.16 Å), 9.0 Er–Cu (3.34 Å) and 7.9 Er–Al (3.04 to 3.18 Å) bonds per nm², for the two new faces together.", "The slab's two sides differ, so its energy and stress are their means, and any pair of numbers is in the order of the terminations.", "The slab is bare and stoichiometric. A learned potential (PET-OMat) chose its cut and starting positions, from which r²SCAN relaxed it, with its middle held. A reconstruction may have been missed, and no other thickness was tried.", "The remaining notes are on the crystal's structure and ground state.", "Er is calculated as trivalent, with its 4f electrons held in the core, so their moment and levels are left out. Its PAW file is pslibrary's, regenerated with an added f projector that was set by agreement with VASP."], "values": {"mean_surface_energy_J_per_m2": 1.19, "work_function_eV": [4.48, 4.11], "mean_tensile_surface_stress_averaged_over_directions_N_per_m": 2.4, "outer_atoms_move_out_from_slab_middle_A": [{"Al": -0.22}, {"Al": 0.06}]}, "structure": {"cell": {"a": 8.725, "c": 5.078}, "sites": [["Er", "2a", 0, 0, 0], ["Cu", "8f", 0.25, 0.25, 0.25], ["Al", "8i", 0.348, 0, 0], ["Al", "8j", 0.2815, 0.5, 0]], "relaxed_in": "r²SCAN", "starting_structure": "a calculated one from the Materials Project", "slab": {"atoms": 78, "thickness_A": 13.1, "surface_cell": {"a": 8.72, "b": 10.16, "gamma": 90.0}}}, "ground_state": {"method": "r²SCAN", "program": "our DFT code", "energy_above_hull_meV_per_atom": 0, "magnetic_order_without_4f_moments": "none"}, "notes_on_the_results": {"notes": ["Another cut of this face gives 1.1 J/m², as the mean of its two sides."]}, "run_times": {"this_property": ["The learned potential PET-OMat, first guess at the structure, which DFT may not use (13 atoms): 12 s on 4 vCPUs (AMD EPYC).", "The learned potential PET-OMat, screening and relaxations of candidate slabs, 3 runs (at most 112 atoms): from 38 s (1 face) to 2.7 min (12 faces) on 16 vCPUs, summing to 4.6 min.", "Our DFT code, r²SCAN relaxation in a fixed cell, 7 runs (cell with vacuum): from 36 s (26 atoms, 64 k-points, 4 steps) to 3.0 min (78 atoms, 18 k-points, 5 steps) on 16 vCPUs (AMD EPYC), summing to 11 min.", "Our DFT code, r²SCAN single point, 14 runs: from 11 s (13 atoms, 11×11×11 k-mesh) to 5.6 min (78 atoms, 45 k-points, cell with vacuum) on 16 vCPUs (AMD EPYC), summing to 20 min.", "Together these used 9.5 vCPU-hours.", "These runs were for 7 cuts of its faces together."]}}